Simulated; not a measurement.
{"material": "monolayer SnO on Ti(10-10)", "family": "contacts to monolayer semiconductors", "design": {"channel": "SnO", "contact": "Ti", "face": "(10-10)"}, "system": "monolayer SnO on Ti(10-10)", "channel": "SnO", "contact": "Ti", "contact_structure": "hcp", "contact_face": "(10-10)", "method": "One unstrained sheet on a slab of the contact, relaxed in r²SCAN+rVV10 by our DFT code, with 0.1 eV of Gaussian smearing, from a structure that the learned potential PET-MAD had chosen and relaxed. The free sheet's HSE06 band edges, with spin–orbit shifts from r²SCAN in VASP, are placed by the electrostatic potential at the sheet's innermost atoms. The values are the cells' weighted mean.", "check_against_measurements": {"summary": "Against published spectra of 18 monolayers on clean conductors (such as those of Bruix et al.), hole barriers were 0.20 eV off (root mean square, and 0.64 at worst), and the change from one channel to another 0.13 eV off, while three monolayer transistors' electron barriers (Xing et al. and Liu et al.) were 0.16 to 0.63 eV under the calculated ones. The change from one contact to another is much less sure: in those spectra it was 0.23 eV off, no better than predicting no change (0.20), and in devices, mostly of thicker flakes that were calculated as one sheet, it was 0.34 eV off against 0.42, a gain that rests on one laboratory's series, with only 5 of 14 large calculated changes measured at half their size or more. One more measured contact gave no result, as its relaxation didn't settle. A later comparison, with one spectrum each of MoSSe, WSSe, PtTe₂, phosphorene, arsenene and PbI₂ (such as that of Sakano et al.), was worse: their hole barriers were 0.38 eV off (0.73 for phosphorene), and a change of channel 0.41 eV, against 0.73 for predicting none. Beyond those, only the dichalcogenides of Mo and W, PtSe₂, InSe and GaSe were compared. The other properties, the metallic compounds and most of the other contacts weren't.", "properties": {"electron barrier": {"bar": "missed, with an error of 0.23 eV in a change of contact in spectra, against 0.20 for predicting no change, though it met the bar in devices and, over all the spectra, for a change of channel", "least_change_taken_as_resolved": "0.45 eV"}, "hole barrier": {"bar": "missed, with an error of 0.23 eV in a change of contact in spectra, against 0.20 for predicting no change, though it met the bar in devices and, over all the spectra, for a change of channel", "least_change_taken_as_resolved": "0.45 eV"}}, "failed": {"a barrier's change between two contacts, against spectra": "an error in a change of 0.23 eV, against a bar of 0.40 and 0.20 for predicting no change, though it beat that against devices"}}, "limits": "This is an ideal, clean and static contact to an undoped sheet, unlike a metal that is evaporated straight onto one. The free sheet's edges are moved rigidly, which leaves out the contact's screening of the gap and the mixing of their states. Barriers read from transistors can be far lower. Only pure Fe, Co and Ni have spin, and no charge density wave is looked for, though a contact's free top layer can relax into one. The sheet can shift one thin slab's work function by up to about 0.3 eV.", "caution": "Some of these results are doubtful; see the notes after them.", "definitions": "The electron barrier is the sheet's conduction edge less the Fermi level, and the hole barrier the Fermi level less its valence edge. The spacing is between the two facing planes of atoms. The work of separation parts the two without letting either relax.", "free_sheet": {"structure": "litharge type", "lattice_A": [3.755, 3.755], "ionisation_energy_eV": 6.131, "electron_affinity_eV": 2.143}, "values": {"electron_barrier_eV": 2.017, "hole_barrier_eV": 1.971, "work_function_of_slab_underside_eV": 4.042, "vacuum_level_change_on_adding_sheet_eV": -0.056, "rigid_work_of_separation_J_per_m2": 5.409, "spacing_between_outer_planes_A": 1.734}, "cells": [{"contact_thickness": "8 planes", "contact_strains": [0.0375, 0.0035], "area_A2": 112.79, "weight": 0.5, "values": {"electron_barrier_eV": 1.958, "hole_barrier_eV": 2.031, "work_function_of_slab_underside_eV": 4.047, "vacuum_level_change_on_adding_sheet_eV": -0.145, "rigid_work_of_separation_J_per_m2": 4.509, "spacing_between_outer_planes_A": 1.716}, "largest_force_eV_per_A": 0.026, "structure_from_learned_potential": {"cell_A": [[-7.51, 0.0, 0.0], [-3.755, -15.019, 0.0], [0.0, 0.0, 27.522]], "symbols": ["Sn", "Sn", "O", "O", "Sn", "Sn", "O", "O", "Sn", "Sn", "O", "O", "Sn", "Sn", "O", "O", "Sn", "Sn", "O", "O", "Sn", "Sn", "O", "O", "Sn", "Sn", "O", "O", "Sn", "Sn", "O", "O", "Ti", "Ti", "Ti", "Ti", "Ti", "Ti", "Ti", "Ti", "Ti", "Ti", "Ti", "Ti", "Ti", "Ti", "Ti", "Ti", "Ti", "Ti", "Ti", "Ti", "Ti", "Ti", "Ti", "Ti", "Ti", "Ti", "Ti", "Ti", "Ti", "Ti", "Ti", "Ti", "Ti", "Ti", "Ti", "Ti", "Ti", "Ti", "Ti", "Ti", "Ti", "Ti", "Ti", "Ti", "Ti", "Ti", "Ti", "Ti", "Ti", "Ti", "Ti", "Ti", "Ti", "Ti", "Ti", "Ti", "Ti", "Ti", "Ti", "Ti", "Ti", "Ti", "Ti", "Ti"], "positions_A": [[-7.711, -11.499, 19.714], [-5.703, -10.223, 16.987], [-7.505, -9.857, 18.132], [-5.638, -11.774, 18.402], [-7.429, -7.485, 18.377], [-5.93, -3.755, 16.422], [-8.098, -5.491, 17.542], [-7.394, -7.514, 16.103], [-7.876, -4.214, 19.233], [-6.8, -1.183, 17.617], [-8.35, -2.464, 18.255], [-5.903, -3.978, 18.494], [-4.14, -11.207, 20.06], [-2.004, -9.999, 17.372], [-4.473, -9.394, 18.642], [-2.205, -10.856, 19.207], [-3.538, -7.929, 19.818], [-3.26, -6.794, 16.734], [-4.003, -6.25, 18.627], [-1.999, -7.978, 18.268], [-3.974, -4.235, 19.26], [-2.226, -1.41, 17.028], [-4.339, -1.113, 17.714], [-3.137, -3.77, 17.384], [-4.27, -0.2, 19.696], [-0.969, 1.523, 17.634], [-4.509, 1.679, 18.769], [-1.945, -0.042, 18.78], [-0.59, 0.028, 20.522], [2.395, 1.753, 16.76], [-0.064, 1.763, 19.494], [1.09, -0.797, 19.557], [-8.03, -5.646, 15.674], [-4.813, -1.283, 15.725], [-8.402, -11.185, 15.004], [-5.656, -7.437, 15.195], [-3.065, -3.884, 15.574], [0.042, 0.224, 15.329], [-6.288, -13.263, 15.093], [-3.425, -9.316, 15.065], [-7.753, -2.85, 14.386], [-8.74, -14.019, 14.17], [-8.296, -8.391, 14.557], [-5.438, -4.812, 14.145], [-2.467, -1.068, 14.31], [-3.599, -12.145, 14.39], [-5.9, -10.305, 14.263], [-2.975, -6.523, 14.196], [-1.643, -4.694, 12.708], [-6.336, -0.939, 12.708], [-9.622, -10.326, 12.708], [-6.806, -6.571, 12.708], [-3.99, -2.816, 12.708], [-4.928, -14.081, 12.708], [-7.275, -12.203, 12.708], [-4.459, -8.448, 12.708], [-1.408, -1.877, 11.868], [-9.856, -13.142, 11.868], [-1.877, -7.51, 11.868], [-6.571, -3.755, 11.868], [-7.51, -15.02, 11.868], [-4.694, -11.265, 11.868], [-7.04, -9.387, 11.868], [-4.224, -5.632, 11.868], [-2.816, -3.755, 10.136], [-7.51, 0.0, 10.136], [-3.286, -9.387, 10.136], [-7.979, -5.632, 10.136], [-5.163, -1.877, 10.136], [-6.102, -13.142, 10.136], [-8.448, -11.265, 10.136], [-5.632, -7.51, 10.136], [-2.582, -0.939, 9.352], [-3.52, -12.203, 9.352], [-3.051, -6.571, 9.352], [-7.744, -2.816, 9.352], [-8.683, -14.081, 9.352], [-5.867, -10.326, 9.352], [-8.214, -8.448, 9.352], [-5.398, -4.694, 9.352], [-3.99, -2.816, 7.757], [-4.928, -14.081, 7.757], [-4.459, -8.448, 7.757], [-1.643, -4.694, 7.757], [-6.336, -0.939, 7.757], [-7.275, -12.203, 7.757], [-9.622, -10.326, 7.757], [-6.806, -6.571, 7.757], [-7.51, -15.02, 7.0], [-4.694, -11.265, 7.0], [-4.224, -5.632, 7.0], [-1.408, -1.877, 7.0], [-9.856, -13.142, 7.0], [-7.04, -9.387, 7.0], [-1.877, -7.51, 7.0], [-6.571, -3.755, 7.0]]}, "structure_after_dft": {"cell_A": [[-7.51, 0.0, 0.0], [-3.755, -15.019, 0.0], [0.0, 0.0, 27.522]], "symbols": ["Sn", "Sn", "O", "O", "Sn", "Sn", "O", "O", "Sn", "Sn", "O", "O", "Sn", "Sn", "O", "O", "Sn", "Sn", "O", "O", "Sn", "Sn", "O", "O", "Sn", "Sn", "O", "O", "Sn", "Sn", "O", "O", "Ti", "Ti", "Ti", "Ti", "Ti", "Ti", "Ti", "Ti", "Ti", "Ti", "Ti", "Ti", "Ti", "Ti", "Ti", "Ti", "Ti", "Ti", "Ti", "Ti", "Ti", "Ti", "Ti", "Ti", "Ti", "Ti", "Ti", "Ti", "Ti", "Ti", "Ti", "Ti", "Ti", "Ti", "Ti", "Ti", "Ti", "Ti", "Ti", "Ti", "Ti", "Ti", "Ti", "Ti", "Ti", "Ti", "Ti", "Ti", "Ti", "Ti", "Ti", "Ti", "Ti", "Ti", "Ti", "Ti", "Ti", "Ti", "Ti", "Ti", "Ti", "Ti", "Ti", "Ti"], "positions_A": [[-7.866, -11.512, 19.707], [-5.61, -10.22, 16.996], [-7.522, -9.88, 18.161], [-5.523, -11.772, 18.388], [-7.44, -7.723, 18.447], [-5.846, -3.856, 16.453], [-8.166, -5.4, 17.433], [-7.28, -7.534, 16.157], [-7.93, -4.287, 19.199], [-6.779, -1.329, 17.56], [-8.377, -2.47, 18.3], [-5.931, -4.055, 18.54], [-4.249, -11.22, 20.111], [-2.069, -10.1, 17.309], [-4.709, -9.334, 18.806], [-2.329, -10.857, 19.193], [-3.573, -7.956, 19.824], [-3.154, -6.874, 16.755], [-4.037, -6.323, 18.557], [-2.027, -8.029, 18.268], [-4.008, -4.355, 19.291], [-2.122, -1.346, 16.982], [-4.201, -1.07, 17.681], [-3.19, -3.863, 17.41], [-4.232, -0.17, 19.645], [-0.876, 1.543, 17.682], [-4.53, 1.68, 18.693], [-1.911, -0.021, 18.711], [-0.555, -0.098, 20.455], [2.28, 1.75, 16.723], [-0.06, 1.718, 19.59], [1.17, -0.829, 19.456], [-7.967, -5.707, 15.659], [-4.714, -1.196, 15.831], [-8.366, -11.216, 15.002], [-5.617, -7.554, 15.139], [-2.994, -3.957, 15.627], [-0.062, 0.223, 15.35], [-6.309, -13.341, 15.078], [-3.374, -9.356, 15.048], [-7.694, -2.804, 14.337], [-8.758, -14.043, 14.155], [-8.221, -8.434, 14.58], [-5.319, -4.903, 14.178], [-2.443, -1.081, 14.292], [-3.585, -12.162, 14.401], [-5.849, -10.354, 14.26], [-2.914, -6.589, 14.205], [-1.643, -4.694, 12.696], [-6.336, -0.939, 12.696], [-9.622, -10.326, 12.696], [-6.806, -6.571, 12.696], [-3.99, -2.816, 12.696], [-4.928, -14.081, 12.696], [-7.275, -12.203, 12.696], [-4.459, -8.448, 12.696], [-1.408, -1.877, 11.858], [-9.856, -13.142, 11.858], [-1.877, -7.51, 11.858], [-6.571, -3.755, 11.858], [-7.51, -15.02, 11.858], [-4.694, -11.265, 11.858], [-7.04, -9.387, 11.858], [-4.224, -5.632, 11.858], [-2.816, -3.755, 10.176], [-7.51, 0.0, 10.176], [-3.286, -9.387, 10.176], [-7.979, -5.632, 10.176], [-5.163, -1.877, 10.176], [-6.102, -13.142, 10.176], [-8.448, -11.265, 10.176], [-5.632, -7.51, 10.176], [-2.582, -0.939, 9.363], [-3.52, -12.203, 9.363], [-3.051, -6.571, 9.363], [-7.744, -2.816, 9.363], [-8.683, -14.081, 9.363], [-5.867, -10.326, 9.363], [-8.214, -8.448, 9.363], [-5.398, -4.694, 9.363], [-3.99, -2.816, 7.743], [-4.928, -14.081, 7.743], [-4.459, -8.448, 7.743], [-1.643, -4.694, 7.743], [-6.336, -0.939, 7.743], [-7.275, -12.203, 7.743], [-9.622, -10.326, 7.743], [-6.806, -6.571, 7.743], [-7.51, -15.02, 6.974], [-4.694, -11.265, 6.974], [-4.224, -5.632, 6.974], [-1.408, -1.877, 6.974], [-9.856, -13.142, 6.974], [-7.04, -9.387, 6.974], [-1.877, -7.51, 6.974], [-6.571, -3.755, 6.974]]}}, {"contact_thickness": "10 planes", "contact_strains": [0.0375, 0.0035], "area_A2": 112.79, "weight": 0.5, "values": {"electron_barrier_eV": 2.077, "hole_barrier_eV": 1.911, "work_function_of_slab_underside_eV": 4.036, "vacuum_level_change_on_adding_sheet_eV": 0.033, "rigid_work_of_separation_J_per_m2": 6.31, "spacing_between_outer_planes_A": 1.751}, "largest_force_eV_per_A": 0.036, "structure_from_learned_potential": {"cell_A": [[-7.51, 0.0, 0.0], [-3.755, -15.019, 0.0], [0.0, 0.0, 30.169]], "symbols": ["Sn", "Sn", "O", "O", "Sn", "Sn", "O", "O", "Sn", "Sn", "O", "O", "Sn", "Sn", "O", "O", "Sn", "Sn", "O", "O", "Sn", "Sn", "O", "O", "Sn", "Sn", "O", "O", "Sn", "Sn", "O", "O", "Ti", "Ti", "Ti", "Ti", "Ti", "Ti", "Ti", "Ti", "Ti", "Ti", "Ti", "Ti", "Ti", "Ti", "Ti", "Ti", "Ti", "Ti", "Ti", "Ti", "Ti", "Ti", "Ti", "Ti", "Ti", "Ti", "Ti", "Ti", "Ti", "Ti", "Ti", "Ti", "Ti", "Ti", "Ti", "Ti", "Ti", "Ti", "Ti", "Ti", "Ti", "Ti", "Ti", "Ti", "Ti", "Ti", "Ti", "Ti", "Ti", "Ti", "Ti", "Ti", "Ti", "Ti", "Ti", "Ti", "Ti", "Ti", "Ti", "Ti", "Ti", "Ti", "Ti", "Ti", "Ti", "Ti", "Ti", "Ti", "Ti", "Ti", "Ti", "Ti", "Ti", "Ti", "Ti", "Ti", "Ti", "Ti", "Ti", "Ti"], "positions_A": [[-13.591, -11.686, 21.991], [-13.429, -10.305, 19.286], [-14.54, -10.052, 21.053], [-12.018, -10.746, 20.921], [-14.603, -8.094, 21.842], [-12.954, -5.06, 19.816], [-14.877, -5.04, 20.821], [-13.556, -7.456, 20.108], [-14.823, -3.872, 22.663], [-12.634, -2.003, 20.798], [-14.41, -1.79, 21.872], [-12.696, -3.993, 21.634], [-10.104, -11.563, 20.933], [-8.589, -7.542, 18.801], [-11.237, -8.285, 19.201], [-10.217, -11.158, 18.595], [-10.994, -7.884, 21.31], [-9.367, -4.866, 20.18], [-11.148, -5.891, 20.765], [-8.898, -7.732, 20.883], [-11.176, -3.918, 23.169], [-8.369, -2.211, 19.133], [-11.409, -1.947, 22.516], [-9.44, -4.034, 22.037], [-11.034, 0.016, 22.916], [-8.511, 0.697, 20.029], [-9.987, 2.281, 20.071], [-9.207, -0.021, 21.886], [-7.339, -0.017, 22.91], [-4.94, 0.558, 19.143], [-7.261, 1.619, 21.435], [-4.67, 0.158, 21.158], [-7.846, -5.133, 17.728], [-5.465, -2.162, 17.85], [-8.415, -11.163, 17.686], [-5.536, -7.642, 18.3], [-2.798, -3.742, 17.678], [0.012, -0.026, 17.645], [-6.308, -12.932, 18.093], [-3.182, -9.421, 17.816], [-7.866, -2.683, 16.54], [-8.75, -13.948, 16.621], [-8.078, -8.68, 16.591], [-5.276, -4.91, 16.922], [-2.807, -0.839, 16.927], [-3.597, -12.244, 17.27], [-5.698, -10.411, 16.714], [-2.933, -6.581, 16.764], [-1.643, -4.694, 15.216], [-6.336, -0.939, 15.216], [-9.622, -10.326, 15.216], [-6.806, -6.571, 15.216], [-3.99, -2.816, 15.216], [-4.928, -14.081, 15.216], [-7.275, -12.203, 15.216], [-4.459, -8.448, 15.216], [-1.408, -1.877, 14.335], [-9.856, -13.142, 14.335], [-1.877, -7.51, 14.335], [-6.571, -3.755, 14.335], [-7.51, -15.02, 14.335], [-4.694, -11.265, 14.335], [-7.04, -9.387, 14.335], [-4.224, -5.632, 14.335], [-2.816, -3.755, 12.651], [-7.51, 0.0, 12.651], [-3.286, -9.387, 12.651], [-7.979, -5.632, 12.651], [-5.163, -1.877, 12.651], [-6.102, -13.142, 12.651], [-8.448, -11.265, 12.651], [-5.632, -7.51, 12.651], [-2.582, -0.939, 11.848], [-3.52, -12.203, 11.848], [-3.051, -6.571, 11.848], [-7.744, -2.816, 11.848], [-8.683, -14.081, 11.848], [-5.867, -10.326, 11.848], [-8.214, -8.448, 11.848], [-5.398, -4.694, 11.848], [-3.99, -2.816, 10.112], [-4.928, -14.081, 10.112], [-4.459, -8.448, 10.112], [-1.643, -4.694, 10.112], [-6.336, -0.939, 10.112], [-7.275, -12.203, 10.112], [-9.622, -10.326, 10.112], [-6.806, -6.571, 10.112], [-7.51, -15.02, 9.349], [-4.694, -11.265, 9.349], [-4.224, -5.632, 9.349], [-1.408, -1.877, 9.349], [-9.856, -13.142, 9.349], [-7.04, -9.387, 9.349], [-1.877, -7.51, 9.349], [-6.571, -3.755, 9.349], [-5.163, -1.877, 7.742], [-6.102, -13.142, 7.742], [-5.632, -7.51, 7.742], [-2.816, -3.755, 7.742], [-7.51, 0.0, 7.742], [-8.448, -11.265, 7.742], [-3.286, -9.387, 7.742], [-7.979, -5.632, 7.742], [-8.683, -14.081, 7.0], [-5.867, -10.326, 7.0], [-5.398, -4.694, 7.0], [-2.582, -0.939, 7.0], [-3.52, -12.203, 7.0], [-8.214, -8.448, 7.0], [-3.051, -6.571, 7.0], [-7.744, -2.816, 7.0]]}, "structure_after_dft": {"cell_A": [[-7.51, 0.0, 0.0], [-3.755, -15.019, 0.0], [0.0, 0.0, 30.169]], "symbols": ["Sn", "Sn", "O", "O", "Sn", "Sn", "O", "O", "Sn", "Sn", "O", "O", "Sn", "Sn", "O", "O", "Sn", "Sn", "O", "O", "Sn", "Sn", "O", "O", "Sn", "Sn", "O", "O", "Sn", "Sn", "O", "O", "Ti", "Ti", "Ti", "Ti", "Ti", "Ti", "Ti", "Ti", "Ti", "Ti", "Ti", "Ti", "Ti", "Ti", "Ti", "Ti", "Ti", "Ti", "Ti", "Ti", "Ti", "Ti", "Ti", "Ti", "Ti", "Ti", "Ti", "Ti", "Ti", "Ti", "Ti", "Ti", "Ti", "Ti", "Ti", "Ti", "Ti", "Ti", "Ti", "Ti", "Ti", "Ti", "Ti", "Ti", "Ti", "Ti", "Ti", "Ti", "Ti", "Ti", "Ti", "Ti", "Ti", "Ti", "Ti", "Ti", "Ti", "Ti", "Ti", "Ti", "Ti", "Ti", "Ti", "Ti", "Ti", "Ti", "Ti", "Ti", "Ti", "Ti", "Ti", "Ti", "Ti", "Ti", "Ti", "Ti", "Ti", "Ti", "Ti", "Ti"], "positions_A": [[-13.646, -11.963, 22.005], [-12.843, -10.523, 19.375], [-14.175, -10.216, 20.978], [-11.854, -11.44, 21.031], [-14.12, -8.269, 21.883], [-12.864, -4.577, 19.223], [-15.296, -5.09, 20.017], [-13.332, -7.64, 20.016], [-15.019, -4.148, 22.191], [-12.864, -1.856, 20.716], [-14.636, -2.034, 21.799], [-12.935, -4.2, 21.212], [-10.012, -12.147, 21.78], [-8.663, -8.072, 19.147], [-11.779, -8.067, 17.212], [-10.117, -11.274, 18.311], [-10.698, -8.202, 21.375], [-9.945, -4.958, 20.026], [-10.858, -6.172, 21.342], [-8.524, -7.933, 21.195], [-11.374, -4.247, 22.827], [-9.259, -1.977, 19.035], [-11.794, -2.168, 22.457], [-9.608, -3.837, 21.697], [-11.277, -0.224, 22.968], [-8.393, 0.472, 20.35], [-10.0, 1.888, 20.104], [-9.441, -0.375, 21.984], [-7.783, -0.614, 23.246], [-5.307, 1.327, 19.471], [-7.392, 1.116, 22.086], [-4.777, 0.093, 21.178], [-7.901, -5.388, 18.156], [-5.071, -1.806, 17.823], [-8.265, -11.124, 17.808], [-5.801, -7.481, 18.233], [-2.955, -3.906, 17.549], [0.094, -0.097, 17.764], [-6.271, -13.147, 18.199], [-3.082, -9.481, 17.799], [-7.705, -2.845, 16.811], [-8.694, -14.146, 16.783], [-8.105, -8.561, 16.663], [-5.466, -4.716, 16.662], [-2.607, -0.85, 16.705], [-3.575, -12.361, 17.077], [-5.771, -10.644, 16.778], [-2.928, -6.645, 16.819], [-1.643, -4.694, 15.21], [-6.336, -0.939, 15.21], [-9.622, -10.326, 15.21], [-6.806, -6.571, 15.21], [-3.99, -2.816, 15.21], [-4.928, -14.081, 15.21], [-7.275, -12.203, 15.21], [-4.459, -8.448, 15.21], [-1.408, -1.877, 14.365], [-9.856, -13.142, 14.365], [-1.877, -7.51, 14.365], [-6.571, -3.755, 14.365], [-7.51, -15.02, 14.365], [-4.694, -11.265, 14.365], [-7.04, -9.387, 14.365], [-4.224, -5.632, 14.365], [-2.816, -3.755, 12.687], [-7.51, 0.0, 12.687], [-3.286, -9.387, 12.687], [-7.979, -5.632, 12.687], [-5.163, -1.877, 12.687], [-6.102, -13.142, 12.687], [-8.448, -11.265, 12.687], [-5.632, -7.51, 12.687], [-2.582, -0.939, 11.874], [-3.52, -12.203, 11.874], [-3.051, -6.571, 11.874], [-7.744, -2.816, 11.874], [-8.683, -14.081, 11.874], [-5.867, -10.326, 11.874], [-8.214, -8.448, 11.874], [-5.398, -4.694, 11.874], [-3.99, -2.816, 10.168], [-4.928, -14.081, 10.168], [-4.459, -8.448, 10.168], [-1.643, -4.694, 10.168], [-6.336, -0.939, 10.168], [-7.275, -12.203, 10.168], [-9.622, -10.326, 10.168], [-6.806, -6.571, 10.168], [-7.51, -15.02, 9.38], [-4.694, -11.265, 9.38], [-4.224, -5.632, 9.38], [-1.408, -1.877, 9.38], [-9.856, -13.142, 9.38], [-7.04, -9.387, 9.38], [-1.877, -7.51, 9.38], [-6.571, -3.755, 9.38], [-5.163, -1.877, 7.749], [-6.102, -13.142, 7.749], [-5.632, -7.51, 7.749], [-2.816, -3.755, 7.749], [-7.51, 0.0, 7.749], [-8.448, -11.265, 7.749], [-3.286, -9.387, 7.749], [-7.979, -5.632, 7.749], [-8.683, -14.081, 6.988], [-5.867, -10.326, 6.988], [-5.398, -4.694, 6.988], [-2.582, -0.939, 6.988], [-3.52, -12.203, 6.988], [-8.214, -8.448, 6.988], [-3.051, -6.571, 6.988], [-7.744, -2.816, 6.988]]}}], "notes_on_the_results": {"notes": ["in the first cell, the contact's top atoms have rearranged, by up to 0.91 Å over the learned potential's relaxation and DFT's, while the slab's underside was held flat, so the barriers and the step in the vacuum level include any change that this makes in the contact", "in the first cell, the atoms of the sheet's lowest plane lie from 1.11 to 2.34 Å over the contact's top plane, and the barriers are means over places that differ by up to 0.94 eV", "in the second cell, the contact's top atoms have rearranged, by up to 0.43 Å over the learned potential's relaxation and DFT's, while the slab's underside was held flat, so the barriers and the step in the vacuum level include any change that this makes in the contact", "in the second cell, the atoms of the sheet's lowest plane lie from 1.12 to 2.80 Å over the contact's top plane, and the barriers are means over places that differ by up to 1.68 eV", "a bond in the sheet has changed by over 10%, so the barriers only say where the free sheet's edges would lie"]}, "run_times": ["starting structure from the learned potential PET-MAD, 2 runs (96 to 112 atoms): 75 to 145 s each on 16 vCPUs (AMD EPYC).", "r²SCAN+rVV10 relaxation in our DFT code, 4 runs (96 to 112 atoms): 738 to 5,491 s each on 60 vCPUs (AMD EPYC, Intel Xeon).", "r²SCAN+rVV10 single point in our DFT code, 2 runs (96 to 112 atoms): 193 to 257 s each on 60 vCPUs (Intel Xeon).", "r²SCAN+rVV10 single points on the whole and its two parts in our DFT code, 2 runs (96 to 112 atoms): 262 to 1,279 s each on 60 vCPUs (Intel Xeon)."]}